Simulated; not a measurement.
{"formula": "Bi14MoO24", "space_group": "I4/m", "property": "refractive index and optical absorption", "method": {"name": "r²SCAN by independent particles, moved to HSE06's gap, without excitons, local fields, phonons or spin–orbit coupling", "program": "dft", "known_error": "In our tests on 54 crystals with direct gaps over 1.2 eV, it missed the refractive index measured below the gap by 3% on average, while Abbe numbers were about a quarter too high, and absorption near the edge was often only half the measured."}, "caution": "Some of these results are doubtful; see the notes after them.", "structure": {"cell": {"a": 8.642, "c": 17.093}, "sites": [["Bi", "4e", 0, 0, 0.3444], ["Bi", "8h", 0.2033, 0.4394, 0], ["Bi", "16i", 0.1094, 0.7046, 0.1678], ["Mo", "2a", 0, 0, 0], ["O", "8g", 0, 0.5, 0.1209], ["O", "8h", 0.0491, 0.2067, 0], ["O", "16i", 0.0809, 0.2541, 0.2538], ["O", "16i", 0.1381, 0.177, 0.418]], "relaxed_in": "r²SCAN", "starting_structure": "a calculated one from the Materials Project"}, "values": {"refractive_index_at_long_wavelengths": 2.91, "electronic_permittivity": 8.49, "refractive_index_at_589_nm": 2.3, "refractive_index_at_589_nm_by_polarisation": {"across c": 2.39, "along c": 2.12}, "birefringence_at_long_wavelengths": 0.021, "birefringence_at_589_nm": 0.268, "abbe_number": null, "onset_of_direct_absorption_at_1_per_μm_eV": 0.82, "onset_above_band_gap_eV": 0.21, "onset_of_direct_absorption_at_10_per_μm_eV": 0.97, "direct_absorption_at_589_nm_per_μm": 6.2, "efficiency_of_an_ideal_solar_cell_0.5_μm_thick_by_direct_absorption_percent": 16.5}, "ground_state": {"method": "r²SCAN", "program": "dft", "energy_above_hull_meV_per_atom": 110, "magnetic_order": "none"}, "notes_on_the_results": {"notes": ["Every transition is moved up by 0.36 eV, which makes the least direct gap 0.67 eV, as in HSE06. The band gap in HSE06 is 0.61 eV, and without phonons nothing is absorbed between the two.", "The transition across r²SCAN's least direct gap, at Γ, is weak: its Kane energy 2|p|²/m is 0.06 eV, as a mean over polarisations (0.09 across c and 0.00 along c). That is summed over the 2 transitions within about 0.03 eV of the lowest. The first transition at that point whose mean Kane energy is 1 eV or more lies 2.60 eV higher.", "The polarisations' onsets lie close together: their spread, from where one reaches 1 per μm to where all do, is 0.03 eV.", "Up to 8 eV, the mean ε₂, smoothed by 0.1 eV, has peaks of 8.9 at 1.1 eV, 1.0 at 2.1 eV and 7.3 at 4.8 eV.", "Light of 589 nm lies above the direct gap, so the index there is the real part of a complex one, which we haven't tested and which can change fast with the wavelength. The mean index rises by 0.0973 from 656 to 486 nm, for an Abbe number of 13.3, which doesn't count, since the crystal absorbs at or near those wavelengths.", "Sunlight (AM1.5G) offers 61.9 mA/cm² above the band gap of 0.61 eV, of which a film 500 nm thick on a mirror, with no reflection at its front, absorbs 53.6 by direct transitions. With only the radiative loss of a perfect absorber with that gap, a film's efficiency would be 16.5%. That is as uncertain as the absorption near the edge.", "The shift exceeds the gap that it corrects, so the strength of the absorption near the edge is uncertain. If p, d or f levels of Bi form a band edge, spin–orbit coupling mixes them, which can brighten a weak or forbidden transition, though not one that parity forbids.", "Where absorption is strong near so narrow a direct gap, a small error in that gap changes the index greatly, even at long wavelengths. So the index, the permittivity and any birefringence may be far off.", "The onsets share the error of HSE06's gap. In our tests on 27 semiconductors to which it gave under 1 eV, HSE06 missed the measured gap by 0.2 eV on average.", "The remaining notes are on the crystal's structure and ground state.", "The crystal lies 110 meV per atom above another structure of this formula, one from the Materials Project in space group P1.", "The ground state's band edges weren't searched for again with spin–orbit coupling, so its gap with that may be too wide.", "In r²SCAN, a gap as narrow as this crystal's is often half the real one, or less."]}, "run_times": {"this_property": ["HSE06 single point with band energies, 2 runs (39 atoms, 32 k-points): 75 s (bands at 3 k-points) and 82 s (bands at 5 k-points) on 32 vCPUs (Intel Xeon).", "HSE06 single point (39 atoms, 32 k-points): 1.7 min on 32 vCPUs (Intel Xeon).", "r²SCAN single point with independent-particle optics (39 atoms, 4×4×4 k-mesh, 319 bands, k·p interpolation between the k-points): 65 s on 16 vCPUs (AMD EPYC).", "r²SCAN single point with independent-particle optics (39 atoms, 4×4×4 k-mesh, 1 k-point for the optics, 51 empty bands): 49 s on 16 vCPUs (Intel Xeon).", "Together these used 2.8 vCPU-hours."]}}